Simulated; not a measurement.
{"formula": "Ti4Fe3Co", "space_group": "Pmmm", "property": "magnetic moments under pressure", "method": {"name": "r²SCAN, from cells of slightly less and more volume with the shape and atoms relaxed, at 0 K", "program": "dft", "known_error": "In our tests of r²SCAN on three strongly magnetic metals, the net moment's fall with pressure was within 12% of the measured one in two of them, but three times too small in YFe₂, and in 29 crystals whose d ln m/d ln V was 1 or more, another meta-GGA found no magnetic order in half, and typically differed by a factor of two in the rest."}, "notes": ["The remaining notes are on the crystal's structure and ground state.", "r²SCAN puts the magnetic metals Cr, Fe and Co too low in energy beside many of their compounds, so one that has been made can seem unstable, most of all where that element is among its competing phases.", "r²SCAN can give a metal moments that are too large, or that the real one lacks, and can choose the wrong order."], "caution": "Some of these results are doubtful; see the notes after them.", "structure": {"cell": {"a": 2.959, "b": 4.207, "c": 8.403}, "sites": [["Ti", "1a", 0, 0, 0], ["Ti", "1c", 0, 0, 0.5], ["Ti", "2r", 0, 0.5, 0.2473], ["Fe", "1f", 0.5, 0.5, 0], ["Fe", "2s", 0.5, 0, 0.251], ["Co", "1h", 0.5, 0.5, 0.5]], "relaxed_in": "r²SCAN", "starting_structure": "a calculated one from the Alexandria database"}, "values": {"log_moment_slope_with_log_volume": 7.15, "hydrostatic_bulk_modulus_GPa": 125}, "ground_state": {"method": "r²SCAN", "program": "dft", "energy_above_hull_meV_per_atom": 9, "magnetic_order": "ferrimagnetic"}, "notes_on_the_results": {"notes": ["With 0.5% less and more volume (steps of 0.005 in ln V), and the shape and atoms relaxed, in the same magnetic order, the pressure changes by +0.656 and −0.597 GPa, which is a bulk modulus of 125 GPa. Each 1% of volume changes a by 0.36%, b by 0.33% and c by 0.31%.", "The integral of the spin density's size, which is 1.06 μB per atom, changes by −3.41% when squeezed and by +3.74% when stretched, so d ln m/d ln V is 7.15. The net moment changes by −0.0197 and +0.0279 μB per formula unit.", "The usual steps of 2%, with a looser tolerance on the forces, were set aside, since their pressures changed unevenly. That may be the crystal's own response, in which case these results hold only for small changes of volume, or it may be numerical, as where a run ends in a higher electronic state.", "Its elastic constants didn't settle whether the structure is mechanically stable, and these results are for it with its symmetry kept.", "The three cells that give the values were all relaxed in the DFT code. The run times, inputs and messages also cover those of the larger steps."]}, "run_times": {"this_property": ["r²SCAN relaxation in a fixed cell, 8 runs (8 atoms, 840 k-points, spin-polarised): from 19 s (1 step) to 38 s (4 steps) on 16 vCPUs (AMD EPYC), summing to 4.2 min.", "r²SCAN relaxation in a fixed cell, 5 runs (8 atoms, 840 k-points, spin-polarised, 3 steps): 2.6 to 4.2 min each on 4 vCPUs (Intel Xeon), summing to 18 min.", "Together these used 2.3 vCPU-hours."]}}